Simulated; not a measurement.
{"material": "PdSi on InAlAs₂(110)", "family": "semiconductors under one contact", "design": {"semiconductor": "InAlAs2", "face": "(110)", "contact": "PdSi"}, "name": "PdSi on InAlAs₂(110)", "semiconductor": "InAlAs2", "semiconductor_face": "(110)", "contact": "PdSi", "contact_structure": "MnP type", "contact_space_group": "Pnma", "spin": "none, so any magnetic order is left out", "terminating_element": null, "segregated_element": null, "method": "Periodic cells of alternating semiconductor and contact, each with two interfaces and its own orientation of the contact, which takes the strain. The learned potential PET-MAD chose each cell's endings and arrangement. Our DFT code then relaxed all but the semiconductor's middle in r²SCAN (PAW, 480 eV). A barrier joins r²SCAN's Fermi level to the bulk's HSE06 band edges through the electrostatic potential in that middle, with spin–orbit coupling in the valence edge. It and the interface energy are means of the cell's two interfaces. The interface energy is against the bulk semiconductor and the strained contact, whose strain energy is the learned potential's, at the chemical potentials given, which are in the middle of any range that is left free, and against the pure element for any added atoms. That with no reservoir has each cell at the potentials that favour it least, of those that the two crystals allow with the difference between the two mixed elements held as given. A relaxation has settled once its forces are under 0.12 eV/Å and the next step promises under 0.03 eV, or once they are under 0.35 eV/Å and two steps have gained under 0.03 eV.", "check_against_measurements": {"summary": "The calculated electron barriers were compared with 84 published values, for cleanly laid metals and a few silicides on 16 semiconductors, and their difference between two semiconductors under one contact was 0.42 eV off (root mean square), or 0.38 eV without two partly finished cases. Diamond, SiC, GaN and ZnO were then set aside, as their barriers had been 0.6 to 1.2 eV off in separate checks of changing the contact, and on the other eleven it was 0.30 eV off, against 0.58 eV for predicting none, with barriers that were 0.16 eV too low on average, and nearly 0.4 eV on ZnS, ZnTe and CdTe. The difference between two contacts on one III–V crystal was worse than predicting none, and so was that between two nitrides or other such compounds on Si or Ge. On Ge, counting a later comparison, six of the seven contacts that were calculated under 0.35 eV measure 0.49 to 0.60. The ordered alloys, InAs, GaSb, AlSb, AlP, BP, BAs, BeTe, CdSe, the polar faces of CdS, compound contacts on any of these but Si and Ge, hole barriers, interface energies and the effect of changing the face are unchecked.", "properties": {"electron barrier": {"bar": "missed, with an error in a change of 0.42 eV, against a bar of 0.40 and 1.50 for predicting no change, once two partly finished cases are counted", "least_change_taken_as_resolved": "0.45 eV"}}, "failed": {"a barrier's change between two contacts on one III–V crystal": "an error in a change of 0.22 eV, against a bar of 0.40 and 0.17 for predicting no change", "a barrier's change between two nitrides or other such compounds on Si or Ge": "an error in a change of 0.36 eV, against a bar of 0.40 and 0.26 for predicting no change"}}, "notes": ["arsenic's chemical potential is against its layers as r²SCAN relaxed them, which lie much further apart than in grey arsenic", "every interface is clean and at 0 K; the search lets the outer 3 to 4 Å of each crystal mix, which for a reactive metal can take up most or all of the contact, as that may be only 11 Å thick", "the search is short and can miss the lowest arrangement, and the barriers have no image lowering or band bending", "the k-mesh is shifted to leave out the zone's centre, so states at a band's very edge aren't sampled; a negative barrier means that the Fermi level lies in the band, and its size is rough", "VASP supplied the band edges' small steps from the k-mesh to the true extrema, and the spin–orbit shift", "the two mixed elements' chemical potentials differ as the energies of formation of InAs and AlAs do, or as nearly as the contact allows", "InAlAs₂ is an ordered crystal, which stands for the alloy with equal parts"], "electron_barrier_eV": 0.62, "hole_barrier_eV": 0.74, "hse06_band_gap_eV": 1.36, "interface_energy_J_per_m2": 0.67, "interface_energy_with_no_reservoir_J_per_m2": 1.07, "values_are": "means over the cells", "cells_without_a_result": 0, "barrier_standard_error_eV": 0.07, "barrier_standard_error_is": "from the 0.14 eV by which such a contact's cells usually scatter", "chemical_potentials_against_the_elements_eV": {"In": -0.37, "Al": -0.85, "As": -0.37, "Pd": -0.51, "Si": -0.51}, "cells": [{"contact_face": "(001)", "contact_strains_percent": [5.7, -3.7], "area_angstrom2": 98.1, "formula": "Al24As52In28Pd50Si40", "electron_barrier_eV": 0.53, "hole_barrier_eV": 0.83, "interface_energy_J_per_m2": 0.6, "k_mesh": [4, 2, 1], "largest_force_eV_per_angstrom": 0.048, "relaxation_settled": true, "thickest_mixed_layer_angstrom": 0.0, "contact_atoms": 90, "contact_atoms_over_3.6_angstrom_from_the_semiconductors": 64, "structure_from_the_learned_potential": {"lattice_angstrom": [[0.0, 5.901, 0.0], [-16.622, 0.0, 0.0], [-3.482, 2.914, 41.142]], "species": ["Pd", "Pd", "Pd", "Pd", "Pd", "Si", "Si", "Si", "Si", "Si", "Si", "Si", "Si", "Si", "Si", "Pd", "Pd", "Pd", "Pd", "Pd", "Pd", "Pd", "Pd", "Pd", "Pd", "As", "As", "In", "As", "As", "In", "In", "In", "Al", "Al", "Al", "As", "As", "As", "Al", "As", "As", "As", "As", "As", "In", "In", "In", "In", "Al", "Al", "Al", "Al", "As", "As", "As", "As", "As", "As", "As", "As", "In", "In", "In", "In", "Al", "As", "Al", "As", "Al", "As", "Al", "As", "As", "As", "As", "As", "In", "In", "In", "In", "Al", "As", "Al", "As", "Al", "As", "Al", "As", "As", "As", "As", "As", "In", "In", "In", "In", "Al", "As", "Al", "As", "Al", "As", "Al", "As", "As", "As", "As", "As", "In", "In", "In", "In", "Al", "Al", "Al", "Al", "As", "As", "As", "As", "In", "As", "As", "In", "In", "In", "As", "As", "Pd", "Pd", "Pd", "Pd", "Pd", "Pd", "Pd", "Pd", "Pd", "Pd", "Si", "Si", "Si", "Si", "Si", "Si", "Si", "Si", "Si", "Si", "Pd", "Pd", "Pd", "Pd", "Pd", "Pd", "Pd", "Pd", "Pd", "Pd", "Si", "Si", "Si", "Si", "Si", "Si", "Si", "Si", "Si", "Si", "Pd", "Pd", "Pd", "Pd", "Pd", "Pd", "Pd", "Pd", "Pd", "Pd", "Si", "Si", "Si", "Si", "Si", "Si", "Si", "Si", "Si", "Si", "Pd", "Pd", "Pd", "Pd", "Pd"], "cartesian_positions_angstrom": [[-4.431, 3.438, -18.278], [-7.78, 3.439, -18.26], [-14.406, 3.444, -18.216], [-1.099, 3.453, -18.225], [-11.106, 3.452, -18.21], [-2.768, 5.324, -17.4], [-9.437, 5.32, -17.388], [-6.107, 5.312, -17.39], [-16.064, 5.318, -17.378], [-12.755, 5.312, -17.371], [-14.404, 1.609, -16.547], [-4.44, 1.565, -16.547], [-11.108, 1.632, -16.53], [-7.759, 1.576, -16.54], [-1.101, 1.631, -16.534], [-6.09, 3.281, -16.049], [-2.821, 3.343, -15.993], [-9.39, 3.354, -15.96], [-16.057, 3.375, -15.91], [-12.773, 3.375, -15.885], [-16.067, 0.495, -15.24], [-9.452, 0.533, -15.235], [-12.751, 0.474, -15.236], [-2.751, 0.529, -15.233], [-6.1, 0.493, -15.199], [-4.199, 4.776, -13.708], [-8.227, 4.731, -13.659], [-14.525, 2.914, -13.588], [-16.623, 4.612, -13.507], [-12.441, 4.588, -13.462], [-10.344, 2.984, -13.481], [-2.097, 2.999, -13.462], [-6.209, 2.978, -13.432], [-4.133, 5.872, -11.466], [-8.33, 5.87, -11.449], [-16.582, 5.892, -11.401], [-14.534, 1.356, -11.47], [-10.391, 1.332, -11.448], [-2.06, 1.332, -11.446], [-12.484, 5.897, -11.378], [-6.228, 1.324, -11.419], [-4.148, 4.553, -9.369], [-8.305, 4.552, -9.357], [-16.619, 4.556, -9.332], [-12.458, 4.552, -9.32], [-14.541, 2.959, -9.369], [-10.383, 2.951, -9.354], [-2.072, 2.952, -9.351], [-6.228, 2.957, -9.335], [-4.151, 5.894, -7.274], [-8.312, 5.897, -7.269], [-16.618, 5.906, -7.257], [-12.468, 5.909, -7.253], [-14.543, 1.354, -7.287], [-10.385, 1.346, -7.28], [-2.077, 1.344, -7.279], [-6.23, 1.338, -7.275], [-12.467, 4.554, -5.194], [-8.311, 4.554, -5.194], [-4.156, 4.554, -5.194], [0.0, 4.554, -5.194], [-14.545, 2.951, -5.194], [-10.389, 2.951, -5.194], [-6.233, 2.951, -5.194], [-2.078, 2.951, -5.194], [-12.467, 0.0, -3.117], [-14.545, 1.348, -3.117], [-8.311, 0.0, -3.117], [-10.389, 1.348, -3.117], [-4.156, 0.0, -3.117], [-6.233, 1.348, -3.117], [0.0, 0.0, -3.117], [-2.078, 1.348, -3.117], [-12.467, 4.554, -1.039], [-8.311, 4.554, -1.039], [-4.156, 4.554, -1.039], [0.0, 4.554, -1.039], [-14.545, 2.951, -1.039], [-10.389, 2.951, -1.039], [-6.233, 2.951, -1.039], [-2.078, 2.951, -1.039], [-12.467, 0.0, 1.039], [-14.545, 1.348, 1.039], [-8.311, 0.0, 1.039], [-10.389, 1.348, 1.039], [-4.156, 0.0, 1.039], [-6.233, 1.348, 1.039], [0.0, 0.0, 1.039], [-2.078, 1.348, 1.039], [-12.467, 4.554, 3.117], [-8.311, 4.554, 3.117], [-4.156, 4.554, 3.117], [0.0, 4.554, 3.117], [-14.545, 2.951, 3.117], [-10.389, 2.951, 3.117], [-6.233, 2.951, 3.117], [-2.078, 2.951, 3.117], [-12.467, 0.0, 5.194], [-14.545, 1.348, 5.194], [-8.311, 0.0, 5.194], [-10.389, 1.348, 5.194], [-4.156, 0.0, 5.194], [-6.233, 1.348, 5.194], [0.0, 0.0, 5.194], [-2.078, 1.348, 5.194], [-16.623, 4.546, 7.261], [-12.47, 4.547, 7.262], [-4.156, 4.551, 7.28], [-8.315, 4.552, 7.282], [-6.237, 2.959, 7.258], [-10.391, 2.949, 7.27], [-2.082, 2.948, 7.272], [-14.548, 2.942, 7.287], [-16.601, 5.89, 9.32], [-12.499, 5.89, 9.323], [-8.333, 5.864, 9.375], [-4.142, 5.863, 9.373], [-6.237, 1.319, 9.334], [-10.4, 1.325, 9.361], [-2.076, 1.323, 9.362], [-14.55, 1.349, 9.4], [-6.242, 2.963, 11.356], [-0.033, 4.578, 11.404], [-12.435, 4.584, 11.41], [-10.334, 2.98, 11.385], [-2.136, 2.975, 11.387], [-14.546, 2.932, 11.5], [-4.234, 4.742, 11.593], [-8.243, 4.752, 11.6], [-6.257, 0.464, 13.122], [-9.616, 0.504, 13.159], [-2.902, 0.508, 13.153], [-12.894, 0.45, 13.17], [-16.238, 0.448, 13.168], [-16.187, 3.344, 13.816], [-12.939, 3.343, 13.822], [-2.981, 3.322, 13.894], [-9.536, 3.314, 13.908], [-6.256, 3.245, 13.979], [-1.255, 1.615, 14.452], [-7.917, 1.535, 14.468], [-11.259, 1.61, 14.462], [-4.596, 1.537, 14.467], [-14.567, 1.57, 14.47], [-16.223, 5.281, 15.3], [-12.922, 5.282, 15.304], [-6.255, 5.28, 15.312], [-9.593, 5.293, 15.319], [-2.923, 5.295, 15.311], [-1.256, 3.424, 16.134], [-11.271, 3.424, 16.143], [-14.573, 3.408, 16.144], [-7.933, 3.403, 16.2], [-4.581, 3.404, 16.195], [-7.916, 0.462, 16.783], [-11.264, 0.469, 16.788], [-14.575, 0.459, 16.799], [-1.257, 0.469, 16.786], [-4.59, 0.462, 16.782], [-9.61, 2.369, 17.596], [-12.919, 2.368, 17.596], [-16.231, 2.368, 17.592], [-2.908, 2.367, 17.598], [-6.256, 2.37, 17.608], [-7.92, 4.482, 18.426], [-11.255, 4.479, 18.41], [-14.572, 4.468, 18.408], [-1.264, 4.477, 18.403], [-4.587, 4.478, 18.422], [-9.591, 0.468, 19.158], [-12.921, 0.466, 19.173], [-16.232, 0.465, 19.176], [-2.927, 0.466, 19.168], [-6.248, 0.467, 19.164], [-9.594, 3.418, 19.9], [-12.912, 3.416, 19.899], [-16.231, 3.416, 19.892], [-2.917, 3.418, 19.897], [-6.252, 3.419, 19.909], [-7.922, 1.529, 20.639], [-11.253, 1.524, 20.65], [-14.576, 1.522, 20.666], [-1.268, 1.517, 20.663], [-4.586, 1.527, 20.657], [-9.592, 5.321, 21.458], [-12.932, 5.317, 21.472], [-16.236, 5.318, 21.474], [-2.924, 5.321, 21.473], [-6.239, 5.32, 21.466], [-7.929, 3.409, 22.281], [-11.254, 3.41, 22.284], [-14.583, 3.414, 22.278], [-1.265, 3.408, 22.271], [-4.579, 3.416, 22.278]]}, "structure_relaxed_in_r2scan": {"lattice_angstrom": [[0.0, 5.901, 0.0], [-16.622, 0.0, 0.0], [-3.468, 2.917, 41.132]], "species": ["Pd", "Pd", "Pd", "Pd", "Pd", "Si", "Si", "Si", "Si", "Si", "Si", "Si", "Si", "Si", "Si", "Pd", "Pd", "Pd", "Pd", "Pd", "Pd", "Pd", "Pd", "Pd", "Pd", "As", "As", "In", "As", "As", "In", "In", "In", "Al", "Al", "Al", "As", "As", "As", "Al", "As", "As", "As", "As", "As", "In", "In", "In", "In", "Al", "Al", "Al", "Al", "As", "As", "As", "As", "As", "As", "As", "As", "In", "In", "In", "In", "Al", "As", "Al", "As", "Al", "As", "Al", "As", "As", "As", "As", "As", "In", "In", "In", "In", "Al", "As", "Al", "As", "Al", "As", "Al", "As", "As", "As", "As", "As", "In", "In", "In", "In", "Al", "As", "Al", "As", "Al", "As", "Al", "As", "As", "As", "As", "As", "In", "In", "In", "In", "Al", "Al", "Al", "Al", "As", "As", "As", "As", "In", "As", "As", "In", "In", "In", "As", "As", "Pd", "Pd", "Pd", "Pd", "Pd", "Pd", "Pd", "Pd", "Pd", "Pd", "Si", "Si", "Si", "Si", "Si", "Si", "Si", "Si", "Si", "Si", "Pd", "Pd", "Pd", "Pd", "Pd", "Pd", "Pd", "Pd", "Pd", "Pd", "Si", "Si", "Si", "Si", "Si", "Si", "Si", "Si", "Si", "Si", "Pd", "Pd", "Pd", "Pd", "Pd", "Pd", "Pd", "Pd", "Pd", "Pd", "Si", "Si", "Si", "Si", "Si", "Si", "Si", "Si", "Si", "Si", "Pd", "Pd", "Pd", "Pd", "Pd"], "cartesian_positions_angstrom": [[-4.442, 3.456, -18.294], [-7.8, 3.458, -18.268], [-14.422, 3.475, -18.199], [-1.1, 3.472, -18.22], [-11.113, 3.47, -18.198], [-2.774, 5.297, -17.434], [-9.456, 5.298, -17.416], [-6.117, 5.302, -17.441], [-16.073, 5.304, -17.41], [-12.769, 5.294, -17.397], [-14.425, 1.617, -16.557], [-4.476, 1.573, -16.586], [-11.088, 1.614, -16.534], [-7.746, 1.581, -16.578], [-1.137, 1.614, -16.552], [-6.102, 3.299, -16.051], [-2.832, 3.324, -15.987], [-9.4, 3.335, -15.942], [-16.077, 3.354, -15.885], [-12.783, 3.348, -15.87], [-16.082, 0.467, -15.279], [-9.402, 0.493, -15.26], [-12.778, 0.46, -15.276], [-2.816, 0.491, -15.268], [-6.109, 0.461, -15.235], [-4.215, 4.783, -13.675], [-8.177, 4.754, -13.636], [-14.518, 2.973, -13.572], [-16.659, 4.621, -13.498], [-12.391, 4.592, -13.463], [-10.3, 2.973, -13.47], [-2.116, 2.973, -13.47], [-6.197, 2.912, -13.467], [-4.125, 5.879, -11.454], [-8.322, 5.876, -11.44], [-16.573, 5.896, -11.409], [-14.528, 1.369, -11.471], [-10.385, 1.336, -11.424], [-2.05, 1.334, -11.427], [-12.479, 5.901, -11.398], [-6.222, 1.327, -11.399], [-4.143, 4.558, -9.356], [-8.306, 4.556, -9.346], [-16.61, 4.564, -9.33], [-12.463, 4.563, -9.324], [-14.536, 2.959, -9.377], [-10.387, 2.961, -9.356], [-2.063, 2.96, -9.357], [-6.224, 2.963, -9.338], [-4.148, 5.902, -7.274], [-8.31, 5.904, -7.27], [-16.616, 5.91, -7.262], [-12.466, 5.912, -7.259], [-14.541, 1.363, -7.283], [-10.386, 1.355, -7.275], [-2.073, 1.354, -7.276], [-6.228, 1.347, -7.27], [-12.467, 4.554, -5.194], [-8.311, 4.554, -5.194], [-4.156, 4.554, -5.194], [0.0, 4.554, -5.194], [-14.545, 2.951, -5.194], [-10.389, 2.951, -5.194], [-6.233, 2.951, -5.194], [-2.078, 2.951, -5.194], [-12.467, 0.0, -3.117], [-14.545, 1.348, -3.117], [-8.311, 0.0, -3.117], [-10.389, 1.348, -3.117], [-4.156, 0.0, -3.117], [-6.233, 1.348, -3.117], [0.0, 0.0, -3.117], [-2.078, 1.348, -3.117], [-12.467, 4.554, -1.039], [-8.311, 4.554, -1.039], [-4.156, 4.554, -1.039], [0.0, 4.554, -1.039], [-14.545, 2.951, -1.039], [-10.389, 2.951, -1.039], [-6.233, 2.951, -1.039], [-2.078, 2.951, -1.039], [-12.467, 0.0, 1.039], [-14.545, 1.348, 1.039], [-8.311, 0.0, 1.039], [-10.389, 1.348, 1.039], [-4.156, 0.0, 1.039], [-6.233, 1.348, 1.039], [0.0, 0.0, 1.039], [-2.078, 1.348, 1.039], [-12.467, 4.554, 3.117], [-8.311, 4.554, 3.117], [-4.156, 4.554, 3.117], [0.0, 4.554, 3.117], [-14.545, 2.951, 3.117], [-10.389, 2.951, 3.117], [-6.233, 2.951, 3.117], [-2.078, 2.951, 3.117], [-12.467, 0.0, 5.194], [-14.545, 1.348, 5.194], [-8.311, 0.0, 5.194], [-10.389, 1.348, 5.194], [-4.156, 0.0, 5.194], [-6.233, 1.348, 5.194], [0.0, 0.0, 5.194], [-2.078, 1.348, 5.194], [-16.62, 4.549, 7.254], [-12.478, 4.55, 7.256], [-4.157, 4.549, 7.269], [-8.321, 4.551, 7.272], [-6.24, 2.959, 7.265], [-10.399, 2.95, 7.278], [-2.078, 2.951, 7.276], [-14.549, 2.938, 7.294], [-16.602, 5.884, 9.332], [-12.507, 5.886, 9.333], [-8.341, 5.868, 9.37], [-4.146, 5.866, 9.366], [-6.244, 1.318, 9.321], [-10.41, 1.324, 9.348], [-2.077, 1.32, 9.34], [-14.554, 1.356, 9.398], [-6.246, 2.896, 11.394], [-0.088, 4.585, 11.403], [-12.415, 4.59, 11.407], [-10.328, 2.957, 11.394], [-2.17, 2.945, 11.391], [-14.561, 2.974, 11.491], [-4.271, 4.756, 11.57], [-8.224, 4.757, 11.579], [-6.253, 0.429, 13.161], [-9.552, 0.463, 13.194], [-2.96, 0.466, 13.185], [-12.914, 0.436, 13.209], [-16.215, 0.431, 13.206], [-16.205, 3.32, 13.798], [-12.93, 3.323, 13.806], [-2.968, 3.3, 13.888], [-9.534, 3.3, 13.897], [-6.257, 3.266, 13.981], [-1.28, 1.586, 14.466], [-7.887, 1.544, 14.509], [-11.234, 1.592, 14.47], [-4.616, 1.545, 14.506], [-14.568, 1.585, 14.49], [-16.218, 5.265, 15.329], [-12.923, 5.269, 15.334], [-6.255, 5.27, 15.366], [-9.597, 5.268, 15.355], [-2.914, 5.268, 15.345], [-1.246, 3.441, 16.131], [-11.267, 3.442, 16.136], [-14.575, 3.444, 16.131], [-7.933, 3.426, 16.214], [-4.572, 3.424, 16.204], [-7.928, 0.475, 16.807], [-11.267, 0.481, 16.796], [-14.577, 0.479, 16.803], [-1.249, 0.478, 16.794], [-4.577, 0.475, 16.805], [-9.618, 2.352, 17.592], [-12.922, 2.348, 17.585], [-16.225, 2.342, 17.586], [-2.894, 2.345, 17.59], [-6.251, 2.35, 17.601], [-7.917, 4.501, 18.436], [-11.256, 4.492, 18.41], [-14.576, 4.492, 18.404], [-1.264, 4.488, 18.404], [-4.578, 4.499, 18.426], [-9.603, 0.466, 19.182], [-12.922, 0.462, 19.193], [-16.235, 0.461, 19.206], [-2.911, 0.467, 19.197], [-6.246, 0.467, 19.184], [-9.596, 3.418, 19.872], [-12.925, 3.416, 19.862], [-16.225, 3.411, 19.858], [-2.914, 3.413, 19.87], [-6.241, 3.417, 19.875], [-7.925, 1.55, 20.62], [-11.259, 1.546, 20.637], [-14.572, 1.536, 20.659], [-1.263, 1.541, 20.66], [-4.584, 1.541, 20.644], [-9.594, 5.3, 21.457], [-12.942, 5.292, 21.47], [-16.234, 5.293, 21.48], [-2.913, 5.296, 21.474], [-6.225, 5.302, 21.463], [-7.914, 3.423, 22.25], [-11.263, 3.425, 22.254], [-14.589, 3.425, 22.268], [-1.256, 3.428, 22.261], [-4.576, 3.429, 22.259]]}}, {"contact_face": "(010)", "contact_strains_percent": [5.7, 1.7], "area_angstrom2": 73.6, "formula": "Al18As36In18Pd33Si26", "electron_barrier_eV": 0.68, "hole_barrier_eV": 0.68, "interface_energy_J_per_m2": 0.7, "k_mesh": [4, 2, 1], "largest_force_eV_per_angstrom": 0.071, "relaxation_settled": true, "thickest_mixed_layer_angstrom": 0.0, "contact_atoms": 59, "contact_atoms_over_3.6_angstrom_from_the_semiconductors": 40, "structure_from_the_learned_potential": {"lattice_angstrom": [[0.0, 5.901, 0.0], [-12.467, 0.0, 0.0], [-4.652, -0.188, 37.078]], "species": ["Si", "Si", "Si", "Si", "Pd", "Pd", "Pd", "Pd", "Pd", "Pd", "Pd", "Pd", "Si", "Si", "Si", "Si", "Pd", "Pd", "Pd", "Si", "Si", "Pd", "Si", "Pd", "Pd", "As", "Al", "As", "Al", "As", "Al", "As", "As", "In", "In", "As", "In", "Al", "Al", "Al", "As", "As", "As", "As", "As", "As", "In", "In", "In", "Al", "As", "Al", "As", "Al", "As", "As", "As", "As", "In", "In", "In", "Al", "As", "Al", "As", "Al", "As", "As", "As", "As", "In", "In", "In", "Al", "As", "Al", "As", "Al", "As", "As", "As", "As", "In", "In", "In", "Al", "Al", "As", "Al", "As", "As", "As", "As", "In", "As", "In", "In", "Pd", "Si", "Pd", "Pd", "Si", "Pd", "Pd", "Si", "Pd", "Pd", "Pd", "Si", "Pd", "Pd", "Si", "Pd", "Si", "Si", "Si", "Si", "Pd", "Pd", "Si", "Si", "Pd", "Pd", "Pd", "Pd", "Si", "Si", "Si", "Si", "Pd", "Pd"], "cartesian_positions_angstrom": [[-1.079, 1.48, -16.754], [-3.403, 4.467, -16.751], [-9.616, 4.439, -16.746], [-7.276, 1.496, -16.653], [-11.247, 2.511, -16.726], [-4.991, 2.545, -16.687], [-11.935, 5.471, -16.684], [-5.688, 5.5, -16.668], [-8.851, 2.624, -15.215], [-8.095, 5.503, -15.183], [-2.606, 2.55, -15.156], [-1.911, 5.525, -15.1], [-0.295, 3.593, -15.09], [-10.311, 0.66, -15.076], [-4.17, 0.647, -15.03], [-6.527, 3.611, -15.018], [-11.905, 5.43, -13.68], [-4.983, 2.487, -13.611], [-11.218, 2.428, -13.626], [-9.676, 4.347, -13.553], [-1.03, 1.408, -13.56], [-5.635, 5.481, -13.516], [-3.494, 4.379, -13.459], [-7.587, 3.64, -12.773], [-1.351, 3.677, -12.744], [-6.365, 1.513, -11.682], [-8.301, 5.76, -11.577], [-10.439, 1.195, -11.527], [-4.192, 5.97, -11.461], [-2.029, 1.352, -11.36], [-0.041, 5.672, -11.238], [-8.311, 4.582, -9.373], [-4.191, 4.618, -9.373], [-10.3, 2.843, -9.447], [-6.247, 2.976, -9.408], [-12.378, 4.444, -9.172], [-2.089, 3.07, -9.326], [-8.31, 5.892, -7.264], [-4.173, 5.918, -7.259], [-12.452, 5.938, -7.224], [-6.239, 1.363, -7.313], [-2.095, 1.354, -7.306], [-10.363, 1.345, -7.277], [-8.311, 4.554, -5.194], [-4.156, 4.554, -5.194], [0.0, 4.554, -5.194], [-10.389, 2.951, -5.194], [-6.233, 2.951, -5.194], [-2.078, 2.951, -5.194], [-8.311, 0.0, -3.117], [-10.389, 1.348, -3.117], [-4.156, 0.0, -3.117], [-6.233, 1.348, -3.117], [0.0, 0.0, -3.117], [-2.078, 1.348, -3.117], [-8.311, 4.554, -1.039], [-4.156, 4.554, -1.039], [0.0, 4.554, -1.039], [-10.389, 2.951, -1.039], [-6.233, 2.951, -1.039], [-2.078, 2.951, -1.039], [-8.311, 0.0, 1.039], [-10.389, 1.348, 1.039], [-4.156, 0.0, 1.039], [-6.233, 1.348, 1.039], [0.0, 0.0, 1.039], [-2.078, 1.348, 1.039], [-8.311, 4.554, 3.117], [-4.156, 4.554, 3.117], [0.0, 4.554, 3.117], [-10.389, 2.951, 3.117], [-6.233, 2.951, 3.117], [-2.078, 2.951, 3.117], [-8.311, 0.0, 5.194], [-10.389, 1.348, 5.194], [-4.156, 0.0, 5.194], [-6.233, 1.348, 5.194], [0.0, 0.0, 5.194], [-2.078, 1.348, 5.194], [-12.459, 4.538, 7.276], [-4.184, 4.551, 7.266], [-8.296, 4.553, 7.264], [-2.113, 2.97, 7.266], [-10.361, 2.964, 7.261], [-6.234, 2.916, 7.302], [-12.451, 5.993, 9.258], [-8.293, 5.875, 9.347], [-2.127, 1.287, 9.287], [-4.211, 5.796, 9.398], [-10.353, 1.399, 9.376], [-6.236, 1.316, 9.385], [-4.233, 4.418, 11.482], [-12.42, 5.1, 11.591], [-2.276, 2.63, 11.496], [-8.222, 4.689, 11.528], [-10.202, 2.964, 11.497], [-6.359, 2.743, 11.613], [-12.448, 3.049, 13.06], [-11.659, 0.749, 13.281], [-7.714, 0.57, 13.182], [-1.517, 0.565, 13.249], [-5.614, 1.289, 13.859], [-4.094, 5.267, 13.938], [-10.149, 4.99, 13.959], [-1.885, 4.233, 14.035], [-3.429, 2.352, 14.098], [-9.858, 2.084, 14.061], [-0.217, 5.328, 15.539], [-8.747, 0.366, 15.414], [-6.436, 5.402, 15.573], [-7.225, 2.334, 15.534], [-2.591, 0.514, 15.516], [-1.037, 2.46, 15.633], [-5.015, 3.446, 15.455], [-11.198, 3.376, 15.488], [-8.014, 4.222, 17.01], [-1.795, 4.273, 17.149], [-3.435, 2.358, 17.146], [-9.627, 2.298, 17.044], [-5.718, 1.324, 17.128], [-11.921, 1.304, 17.11], [-4.074, 5.304, 17.119], [-10.318, 5.274, 17.091], [-6.512, 5.301, 18.694], [-0.24, 5.3, 18.728], [-2.583, 0.438, 18.772], [-8.851, 0.434, 18.738], [-4.944, 3.4, 18.738], [-11.108, 3.375, 18.72], [-7.272, 2.353, 18.744], [-0.988, 2.345, 18.763]]}, "structure_relaxed_in_r2scan": {"lattice_angstrom": [[0.0, 5.901, 0.0], [-12.467, 0.0, 0.0], [-4.628, -0.198, 37.073]], "species": ["Si", "Si", "Si", "Si", "Pd", "Pd", "Pd", "Pd", "Pd", "Pd", "Pd", "Pd", "Si", "Si", "Si", "Si", "Pd", "Pd", "Pd", "Si", "Si", "Pd", "Si", "Pd", "Pd", "As", "Al", "As", "Al", "As", "Al", "As", "As", "In", "In", "As", "In", "Al", "Al", "Al", "As", "As", "As", "As", "As", "As", "In", "In", "In", "Al", "As", "Al", "As", "Al", "As", "As", "As", "As", "In", "In", "In", "Al", "As", "Al", "As", "Al", "As", "As", "As", "As", "In", "In", "In", "Al", "As", "Al", "As", "Al", "As", "As", "As", "As", "In", "In", "In", "Al", "Al", "As", "Al", "As", "As", "As", "As", "In", "As", "In", "In", "Pd", "Si", "Pd", "Pd", "Si", "Pd", "Pd", "Si", "Pd", "Pd", "Pd", "Si", "Pd", "Pd", "Si", "Pd", "Si", "Si", "Si", "Si", "Pd", "Pd", "Si", "Si", "Pd", "Pd", "Pd", "Pd", "Si", "Si", "Si", "Si", "Pd", "Pd"], "cartesian_positions_angstrom": [[-1.08, 1.449, -16.764], [-3.361, 4.46, -16.749], [-9.625, 4.428, -16.743], [-7.245, 1.476, -16.665], [-11.279, 2.519, -16.717], [-4.982, 2.541, -16.668], [-11.918, 5.459, -16.701], [-5.652, 5.483, -16.717], [-8.83, 2.622, -15.259], [-8.071, 5.526, -15.212], [-2.6, 2.556, -15.153], [-1.906, 5.545, -15.07], [-0.279, 3.623, -15.057], [-10.3, 0.687, -15.09], [-4.16, 0.647, -15.065], [-6.521, 3.654, -15.07], [-11.867, 5.452, -13.667], [-5.031, 2.485, -13.635], [-11.208, 2.432, -13.605], [-9.67, 4.347, -13.596], [-1.005, 1.44, -13.585], [-5.581, 5.506, -13.463], [-3.488, 4.349, -13.478], [-7.564, 3.648, -12.856], [-1.358, 3.706, -12.743], [-6.401, 1.538, -11.66], [-8.31, 5.724, -11.586], [-10.45, 1.165, -11.506], [-4.194, 6.017, -11.43], [-2.022, 1.354, -11.374], [-0.065, 5.643, -11.24], [-8.323, 4.573, -9.362], [-4.2, 4.626, -9.374], [-10.323, 2.845, -9.45], [-6.251, 2.98, -9.396], [-12.401, 4.433, -9.16], [-2.107, 3.049, -9.327], [-8.321, 5.892, -7.268], [-4.179, 5.919, -7.258], [-12.455, 5.933, -7.227], [-6.246, 1.365, -7.308], [-2.1, 1.354, -7.298], [-10.373, 1.352, -7.277], [-8.311, 4.554, -5.194], [-4.156, 4.554, -5.194], [0.0, 4.554, -5.194], [-10.389, 2.951, -5.194], [-6.233, 2.951, -5.194], [-2.078, 2.951, -5.194], [-8.311, 0.0, -3.117], [-10.389, 1.348, -3.117], [-4.156, 0.0, -3.117], [-6.233, 1.348, -3.117], [0.0, 0.0, -3.117], [-2.078, 1.348, -3.117], [-8.311, 4.554, -1.039], [-4.156, 4.554, -1.039], [0.0, 4.554, -1.039], [-10.389, 2.951, -1.039], [-6.233, 2.951, -1.039], [-2.078, 2.951, -1.039], [-8.311, 0.0, 1.039], [-10.389, 1.348, 1.039], [-4.156, 0.0, 1.039], [-6.233, 1.348, 1.039], [0.0, 0.0, 1.039], [-2.078, 1.348, 1.039], [-8.311, 4.554, 3.117], [-4.156, 4.554, 3.117], [0.0, 4.554, 3.117], [-10.389, 2.951, 3.117], [-6.233, 2.951, 3.117], [-2.078, 2.951, 3.117], [-8.311, 0.0, 5.194], [-10.389, 1.348, 5.194], [-4.156, 0.0, 5.194], [-6.233, 1.348, 5.194], [0.0, 0.0, 5.194], [-2.078, 1.348, 5.194], [-12.479, 4.541, 7.274], [-4.202, 4.544, 7.256], [-8.313, 4.556, 7.268], [-2.126, 2.969, 7.265], [-10.38, 2.973, 7.26], [-6.252, 2.916, 7.306], [-12.492, 5.99, 9.274], [-8.329, 5.885, 9.361], [-2.157, 1.289, 9.275], [-4.239, 5.792, 9.391], [-10.391, 1.403, 9.367], [-6.268, 1.323, 9.383], [-4.3, 4.412, 11.462], [-12.396, 5.084, 11.584], [-2.338, 2.616, 11.514], [-8.244, 4.686, 11.533], [-10.252, 2.992, 11.474], [-6.407, 2.725, 11.639], [-12.458, 3.0, 13.055], [-11.681, 0.7, 13.318], [-7.686, 0.574, 13.195], [-1.531, 0.536, 13.209], [-5.57, 1.28, 13.843], [-4.062, 5.267, 13.922], [-10.066, 4.993, 13.943], [-1.867, 4.222, 14.065], [-3.396, 2.339, 14.125], [-9.883, 2.075, 14.048], [-0.174, 5.354, 15.499], [-8.732, 0.384, 15.437], [-6.429, 5.39, 15.574], [-7.198, 2.335, 15.495], [-2.561, 0.497, 15.52], [-0.992, 2.439, 15.621], [-4.988, 3.474, 15.448], [-11.183, 3.404, 15.508], [-8.002, 4.184, 16.977], [-1.765, 4.245, 17.112], [-3.425, 2.346, 17.132], [-9.603, 2.285, 17.028], [-5.685, 1.31, 17.092], [-11.905, 1.288, 17.108], [-4.035, 5.301, 17.166], [-10.295, 5.264, 17.118], [-6.522, 5.313, 18.651], [-0.249, 5.302, 18.717], [-2.557, 0.481, 18.778], [-8.814, 0.468, 18.714], [-4.909, 3.431, 18.735], [-11.08, 3.375, 18.718], [-7.221, 2.373, 18.729], [-0.939, 2.361, 18.782]]}}, {"contact_face": "(100)", "contact_strains_percent": [-3.7, -3.7], "area_angstrom2": 98.1, "formula": "Al24As52In28Pd60Si50", "electron_barrier_eV": 0.5, "hole_barrier_eV": 0.86, "interface_energy_J_per_m2": 0.64, "k_mesh": [4, 2, 1], "largest_force_eV_per_angstrom": 0.068, "relaxation_settled": true, "thickest_mixed_layer_angstrom": 0.0, "contact_atoms": 110, "contact_atoms_over_3.6_angstrom_from_the_semiconductors": 80, "structure_from_the_learned_potential": {"lattice_angstrom": [[0.0, 5.901, 0.0], [-16.622, 0.0, 0.0], [-4.967, 2.955, 43.274]], "species": ["Pd", "Pd", "Pd", "Pd", "Pd", "Pd", "Pd", "Pd", "Pd", "Pd", "Si", "Si", "Si", "Si", "Si", "Si", "Si", "Si", "Si", "Si", "Pd", "Pd", "Pd", "Pd", "Pd", "Pd", "Pd", "Pd", "Pd", "Pd", "In", "In", "As", "In", "In", "As", "As", "As", "As", "Al", "Al", "Al", "Al", "As", "As", "As", "As", "As", "As", "As", "In", "In", "In", "In", "Al", "Al", "Al", "Al", "As", "As", "As", "As", "As", "As", "As", "As", "In", "In", "In", "In", "Al", "As", "Al", "As", "Al", "As", "Al", "As", "As", "As", "As", "As", "In", "In", "In", "In", "Al", "As", "Al", "As", "Al", "As", "Al", "As", "As", "As", "As", "As", "In", "In", "In", "In", "Al", "As", "Al", "As", "Al", "As", "Al", "As", "As", "As", "As", "As", "In", "In", "In", "In", "Al", "Al", "Al", "As", "Al", "As", "As", "As", "As", "As", "As", "As", "In", "In", "In", "In", "Pd", "Pd", "Pd", "Pd", "Pd", "Pd", "Pd", "Pd", "Pd", "Pd", "Si", "Si", "Si", "Si", "Si", "Si", "Si", "Si", "Si", "Si", "Pd", "Pd", "Pd", "Pd", "Pd", "Pd", "Pd", "Pd", "Pd", "Pd", "Si", "Si", "Si", "Si", "Si", "Si", "Si", "Si", "Si", "Si", "Pd", "Pd", "Pd", "Pd", "Pd", "Pd", "Pd", "Pd", "Pd", "Pd", "Si", "Si", "Si", "Si", "Si", "Si", "Si", "Si", "Si", "Si", "Pd", "Pd", "Pd", "Pd", "Pd", "Pd", "Pd", "Pd", "Pd", "Pd", "Si", "Si", "Si", "Si", "Si", "Si", "Si", "Si", "Si", "Si"], "cartesian_positions_angstrom": [[-7.917, 3.474, -18.403], [-4.549, 3.474, -18.402], [-1.248, 3.46, -18.361], [-11.21, 3.461, -18.36], [-14.537, 3.456, -18.356], [-6.233, 1.246, -18.369], [-9.554, 1.22, -18.3], [-2.905, 1.22, -18.302], [-16.212, 1.221, -18.276], [-12.86, 1.22, -18.274], [-6.233, 4.958, -17.351], [-16.186, 4.916, -17.277], [-12.893, 4.917, -17.274], [-9.563, 4.925, -17.266], [-2.898, 4.922, -17.266], [-7.893, 1.954, -16.432], [-4.561, 1.953, -16.433], [-14.538, 1.943, -16.41], [-1.287, 1.929, -16.359], [-11.168, 1.932, -16.352], [-7.826, 4.234, -15.75], [-4.636, 4.232, -15.75], [-11.24, 4.247, -15.692], [-1.213, 4.245, -15.694], [-14.541, 4.27, -15.643], [-6.227, 0.706, -15.414], [-16.195, 0.613, -15.384], [-12.879, 0.615, -15.38], [-9.49, 0.622, -15.34], [-2.961, 0.619, -15.343], [-6.222, 3.084, -13.66], [-14.518, 2.458, -13.604], [-16.47, 4.449, -13.564], [-10.328, 2.724, -13.589], [-2.115, 2.714, -13.589], [-12.591, 4.461, -13.556], [-3.952, 4.682, -13.424], [-8.483, 4.68, -13.418], [-6.226, 1.452, -11.545], [0.004, 5.792, -11.448], [-12.455, 5.796, -11.439], [-4.17, 5.977, -11.368], [-8.286, 5.983, -11.366], [-10.425, 1.316, -11.408], [-2.027, 1.309, -11.406], [-14.538, 1.216, -11.359], [-4.155, 4.572, -9.345], [-8.299, 4.574, -9.345], [-16.615, 4.524, -9.342], [-12.462, 4.523, -9.337], [-6.229, 2.975, -9.379], [-2.077, 2.959, -9.346], [-10.378, 2.96, -9.344], [-14.54, 2.93, -9.343], [-0.002, 5.896, -7.268], [-12.462, 5.898, -7.266], [-4.16, 5.909, -7.257], [-8.302, 5.909, -7.256], [-6.231, 1.363, -7.299], [-2.08, 1.345, -7.279], [-10.382, 1.345, -7.279], [-14.543, 1.332, -7.271], [-12.467, 4.554, -5.194], [-8.311, 4.554, -5.194], [-4.156, 4.554, -5.194], [0.0, 4.554, -5.194], [-14.545, 2.951, -5.194], [-10.389, 2.951, -5.194], [-6.233, 2.951, -5.194], [-2.078, 2.951, -5.194], [-12.467, 0.0, -3.117], [-14.545, 1.348, -3.117], [-8.311, 0.0, -3.117], [-10.389, 1.348, -3.117], [-4.156, 0.0, -3.117], [-6.233, 1.348, -3.117], [0.0, 0.0, -3.117], [-2.078, 1.348, -3.117], [-12.467, 4.554, -1.039], [-8.311, 4.554, -1.039], [-4.156, 4.554, -1.039], [0.0, 4.554, -1.039], [-14.545, 2.951, -1.039], [-10.389, 2.951, -1.039], [-6.233, 2.951, -1.039], [-2.078, 2.951, -1.039], [-12.467, 0.0, 1.039], [-14.545, 1.348, 1.039], [-8.311, 0.0, 1.039], [-10.389, 1.348, 1.039], [-4.156, 0.0, 1.039], [-6.233, 1.348, 1.039], [0.0, 0.0, 1.039], [-2.078, 1.348, 1.039], [-12.467, 4.554, 3.117], [-8.311, 4.554, 3.117], [-4.156, 4.554, 3.117], [0.0, 4.554, 3.117], [-14.545, 2.951, 3.117], [-10.389, 2.951, 3.117], [-6.233, 2.951, 3.117], [-2.078, 2.951, 3.117], [-12.467, 0.0, 5.194], [-14.545, 1.348, 5.194], [-8.311, 0.0, 5.194], [-10.389, 1.348, 5.194], [-4.156, 0.0, 5.194], [-6.233, 1.348, 5.194], [0.0, 0.0, 5.194], [-2.078, 1.348, 5.194], [-16.621, 4.527, 7.264], [-8.305, 4.562, 7.274], [-4.166, 4.563, 7.274], [-12.469, 4.53, 7.268], [-2.081, 2.959, 7.262], [-10.392, 2.957, 7.264], [-14.544, 2.938, 7.27], [-6.237, 2.955, 7.281], [-4.178, 5.977, 9.29], [-8.294, 5.973, 9.293], [-0.007, 5.802, 9.362], [-14.546, 1.221, 9.282], [-12.465, 5.797, 9.373], [-10.433, 1.31, 9.326], [-2.04, 1.315, 9.325], [-6.237, 1.446, 9.46], [-3.968, 4.675, 11.339], [-8.501, 4.678, 11.35], [-16.482, 4.463, 11.472], [-12.602, 4.455, 11.489], [-10.342, 2.716, 11.507], [-2.118, 2.728, 11.504], [-14.558, 2.467, 11.525], [-6.229, 3.091, 11.567], [-2.948, 0.635, 13.263], [-9.473, 0.632, 13.271], [-16.183, 0.629, 13.3], [-6.207, 0.729, 13.339], [-12.86, 0.626, 13.312], [-14.521, 4.288, 13.559], [-11.222, 4.262, 13.611], [-1.199, 4.262, 13.61], [-7.794, 4.256, 13.672], [-4.626, 4.254, 13.673], [-1.272, 1.947, 14.271], [-11.15, 1.947, 14.277], [-7.874, 1.975, 14.352], [-4.54, 1.973, 14.355], [-14.526, 1.959, 14.324], [-2.881, 4.935, 15.186], [-9.542, 4.932, 15.19], [-12.878, 4.924, 15.198], [-16.171, 4.927, 15.195], [-6.209, 4.974, 15.283], [-16.204, 1.232, 16.19], [-12.852, 1.233, 16.191], [-9.534, 1.234, 16.216], [-2.885, 1.232, 16.219], [-6.207, 1.261, 16.291], [-1.234, 3.472, 16.279], [-11.196, 3.472, 16.279], [-14.53, 3.467, 16.273], [-4.526, 3.486, 16.324], [-7.894, 3.486, 16.323], [-11.198, 5.737, 17.255], [-14.529, 5.748, 17.246], [-1.228, 5.732, 17.26], [-4.536, 5.748, 17.288], [-7.879, 5.751, 17.285], [-9.541, 2.779, 18.12], [-12.861, 2.776, 18.095], [-16.195, 2.772, 18.098], [-2.877, 2.773, 18.125], [-6.204, 2.794, 18.159], [-9.54, 0.548, 19.146], [-12.869, 0.544, 19.124], [-16.188, 0.543, 19.132], [-2.875, 0.547, 19.159], [-6.2, 0.546, 19.17], [-11.206, 4.207, 19.14], [-14.528, 4.202, 19.128], [-1.219, 4.203, 19.15], [-4.529, 4.209, 19.172], [-7.879, 4.211, 19.164], [-11.21, 1.966, 20.147], [-14.531, 1.969, 20.143], [-1.216, 1.97, 20.167], [-4.534, 1.969, 20.179], [-7.872, 1.967, 20.164], [-9.538, 4.914, 21.03], [-12.874, 4.916, 21.015], [-16.19, 4.916, 21.027], [-2.876, 4.916, 21.051], [-6.2, 4.912, 21.047], [-9.532, 1.258, 22.027], [-12.878, 1.255, 22.021], [-16.187, 1.251, 22.04], [-2.879, 1.25, 22.06], [-6.203, 1.255, 22.049], [-11.209, 3.493, 22.026], [-14.531, 3.495, 22.038], [-1.218, 3.492, 22.064], [-4.538, 3.493, 22.071], [-7.87, 3.496, 22.05], [-11.206, 5.74, 23.04], [-14.531, 5.721, 23.071], [-1.214, 5.721, 23.096], [-4.548, 5.725, 23.098], [-7.87, 5.728, 23.075], [-9.53, 2.79, 23.912], [-12.872, 2.789, 23.91], [-16.18, 2.775, 23.935], [-2.879, 2.791, 23.947], [-6.21, 2.778, 23.938]]}, "structure_relaxed_in_r2scan": {"lattice_angstrom": [[0.0, 5.901, 0.0], [-16.622, 0.0, 0.0], [-4.959, 2.98, 43.328]], "species": ["Pd", "Pd", "Pd", "Pd", "Pd", "Pd", "Pd", "Pd", "Pd", "Pd", "Si", "Si", "Si", "Si", "Si", "Si", "Si", "Si", "Si", "Si", "Pd", "Pd", "Pd", "Pd", "Pd", "Pd", "Pd", "Pd", "Pd", "Pd", "In", "In", "As", "In", "In", "As", "As", "As", "As", "Al", "Al", "Al", "Al", "As", "As", "As", "As", "As", "As", "As", "In", "In", "In", "In", "Al", "Al", "Al", "Al", "As", "As", "As", "As", "As", "As", "As", "As", "In", "In", "In", "In", "Al", "As", "Al", "As", "Al", "As", "Al", "As", "As", "As", "As", "As", "In", "In", "In", "In", "Al", "As", "Al", "As", "Al", "As", "Al", "As", "As", "As", "As", "As", "In", "In", "In", "In", "Al", "As", "Al", "As", "Al", "As", "Al", "As", "As", "As", "As", "As", "In", "In", "In", "In", "Al", "Al", "Al", "As", "Al", "As", "As", "As", "As", "As", "As", "As", "In", "In", "In", "In", "Pd", "Pd", "Pd", "Pd", "Pd", "Pd", "Pd", "Pd", "Pd", "Pd", "Si", "Si", "Si", "Si", "Si", "Si", "Si", "Si", "Si", "Si", "Pd", "Pd", "Pd", "Pd", "Pd", "Pd", "Pd", "Pd", "Pd", "Pd", "Si", "Si", "Si", "Si", "Si", "Si", "Si", "Si", "Si", "Si", "Pd", "Pd", "Pd", "Pd", "Pd", "Pd", "Pd", "Pd", "Pd", "Pd", "Si", "Si", "Si", "Si", "Si", "Si", "Si", "Si", "Si", "Si", "Pd", "Pd", "Pd", "Pd", "Pd", "Pd", "Pd", "Pd", "Pd", "Pd", "Si", "Si", "Si", "Si", "Si", "Si", "Si", "Si", "Si", "Si"], "cartesian_positions_angstrom": [[-7.906, 3.464, -18.41], [-4.57, 3.463, -18.415], [-1.232, 3.45, -18.376], [-11.233, 3.448, -18.369], [-14.546, 3.446, -18.375], [-6.243, 1.207, -18.36], [-9.551, 1.193, -18.285], [-2.913, 1.193, -18.288], [-16.207, 1.181, -18.272], [-12.881, 1.18, -18.26], [-6.235, 4.924, -17.323], [-16.192, 4.881, -17.279], [-12.903, 4.88, -17.277], [-9.568, 4.895, -17.285], [-2.901, 4.892, -17.297], [-7.91, 1.955, -16.436], [-4.556, 1.954, -16.442], [-14.55, 1.923, -16.408], [-1.268, 1.918, -16.363], [-11.2, 1.918, -16.35], [-7.869, 4.22, -15.734], [-4.597, 4.223, -15.74], [-11.226, 4.229, -15.692], [-1.247, 4.228, -15.694], [-14.553, 4.227, -15.646], [-6.232, 0.729, -15.434], [-16.193, 0.576, -15.386], [-12.909, 0.581, -15.381], [-9.506, 0.624, -15.352], [-2.958, 0.62, -15.359], [-6.219, 3.035, -13.729], [-14.492, 2.485, -13.584], [-16.49, 4.428, -13.544], [-10.248, 2.722, -13.605], [-2.173, 2.696, -13.604], [-12.555, 4.46, -13.529], [-3.949, 4.689, -13.392], [-8.466, 4.706, -13.38], [-6.217, 1.486, -11.538], [0.005, 5.799, -11.471], [-12.439, 5.812, -11.452], [-4.168, 5.994, -11.369], [-8.271, 6.006, -11.358], [-10.414, 1.338, -11.395], [-2.022, 1.322, -11.393], [-14.532, 1.221, -11.346], [-4.146, 4.586, -9.336], [-8.3, 4.588, -9.332], [-16.605, 4.541, -9.339], [-12.466, 4.541, -9.331], [-6.223, 2.993, -9.385], [-2.064, 2.974, -9.358], [-10.382, 2.979, -9.354], [-14.537, 2.94, -9.354], [0.002, 5.906, -7.272], [-12.46, 5.908, -7.269], [-4.156, 5.918, -7.26], [-8.301, 5.919, -7.258], [-6.228, 1.374, -7.296], [-2.076, 1.359, -7.278], [-10.382, 1.36, -7.277], [-14.541, 1.346, -7.268], [-12.467, 4.554, -5.194], [-8.311, 4.554, -5.194], [-4.156, 4.554, -5.194], [0.0, 4.554, -5.194], [-14.545, 2.951, -5.194], [-10.389, 2.951, -5.194], [-6.233, 2.951, -5.194], [-2.078, 2.951, -5.194], [-12.467, 0.0, -3.117], [-14.545, 1.348, -3.117], [-8.311, 0.0, -3.117], [-10.389, 1.348, -3.117], [-4.156, 0.0, -3.117], [-6.233, 1.348, -3.117], [0.0, 0.0, -3.117], [-2.078, 1.348, -3.117], [-12.467, 4.554, -1.039], [-8.311, 4.554, -1.039], [-4.156, 4.554, -1.039], [0.0, 4.554, -1.039], [-14.545, 2.951, -1.039], [-10.389, 2.951, -1.039], [-6.233, 2.951, -1.039], [-2.078, 2.951, -1.039], [-12.467, 0.0, 1.039], [-14.545, 1.348, 1.039], [-8.311, 0.0, 1.039], [-10.389, 1.348, 1.039], [-4.156, 0.0, 1.039], [-6.233, 1.348, 1.039], [0.0, 0.0, 1.039], [-2.078, 1.348, 1.039], [-12.467, 4.554, 3.117], [-8.311, 4.554, 3.117], [-4.156, 4.554, 3.117], [0.0, 4.554, 3.117], [-14.545, 2.951, 3.117], [-10.389, 2.951, 3.117], [-6.233, 2.951, 3.117], [-2.078, 2.951, 3.117], [-12.467, 0.0, 5.194], [-14.545, 1.348, 5.194], [-8.311, 0.0, 5.194], [-10.389, 1.348, 5.194], [-4.156, 0.0, 5.194], [-6.233, 1.348, 5.194], [0.0, 0.0, 5.194], [-2.078, 1.348, 5.194], [-16.618, 4.536, 7.252], [-8.312, 4.569, 7.261], [-4.164, 4.571, 7.259], [-12.477, 4.538, 7.259], [-2.076, 2.97, 7.267], [-10.4, 2.965, 7.271], [-14.545, 2.941, 7.276], [-6.239, 2.968, 7.286], [-4.19, 6.003, 9.275], [-8.29, 5.988, 9.288], [-0.021, 5.815, 9.365], [-14.549, 1.222, 9.263], [-12.466, 5.799, 9.389], [-10.437, 1.316, 9.306], [-2.046, 1.336, 9.311], [-6.243, 1.481, 9.453], [-3.986, 4.7, 11.289], [-8.509, 4.681, 11.305], [-16.519, 4.467, 11.437], [-12.588, 4.428, 11.46], [-10.289, 2.695, 11.51], [-2.197, 2.729, 11.516], [-14.592, 2.489, 11.497], [-6.232, 3.044, 11.637], [-2.938, 0.64, 13.262], [-9.484, 0.634, 13.268], [-16.158, 0.598, 13.287], [-6.21, 0.75, 13.344], [-12.867, 0.593, 13.295], [-14.511, 4.246, 13.55], [-11.191, 4.246, 13.6], [-1.215, 4.248, 13.6], [-7.837, 4.248, 13.652], [-4.584, 4.244, 13.645], [-1.243, 1.936, 14.257], [-11.17, 1.936, 14.27], [-7.887, 1.977, 14.345], [-4.532, 1.978, 14.343], [-14.515, 1.94, 14.313], [-2.877, 4.916, 15.19], [-9.54, 4.914, 15.204], [-12.87, 4.901, 15.183], [-16.162, 4.9, 15.183], [-6.208, 4.951, 15.24], [-16.184, 1.202, 16.163], [-12.857, 1.202, 16.175], [-9.53, 1.216, 16.194], [-2.893, 1.215, 16.193], [-6.201, 1.233, 16.267], [-1.212, 3.469, 16.273], [-11.209, 3.472, 16.281], [-14.518, 3.467, 16.277], [-4.536, 3.487, 16.317], [-7.875, 3.486, 16.322], [-11.194, 5.734, 17.307], [-14.524, 5.74, 17.31], [-1.228, 5.733, 17.299], [-4.538, 5.746, 17.338], [-7.872, 5.753, 17.334], [-9.539, 2.777, 18.099], [-12.86, 2.773, 18.085], [-16.189, 2.768, 18.078], [-2.876, 2.771, 18.097], [-6.2, 2.8, 18.139], [-9.55, 0.548, 19.155], [-12.864, 0.542, 19.136], [-16.192, 0.542, 19.139], [-2.862, 0.55, 19.166], [-6.198, 0.55, 19.176], [-11.202, 4.173, 19.191], [-14.529, 4.172, 19.185], [-1.221, 4.171, 19.188], [-4.517, 4.183, 19.212], [-7.884, 4.186, 19.202], [-11.21, 1.936, 20.199], [-14.532, 1.936, 20.179], [-1.208, 1.943, 20.206], [-4.531, 1.941, 20.21], [-7.874, 1.941, 20.198], [-9.532, 4.893, 21.032], [-12.874, 4.894, 21.018], [-16.194, 4.896, 21.021], [-2.872, 4.889, 21.048], [-6.195, 4.889, 21.03], [-9.521, 1.237, 22.027], [-12.888, 1.234, 22.017], [-16.181, 1.222, 22.04], [-2.875, 1.224, 22.042], [-6.202, 1.225, 22.038], [-11.208, 3.503, 22.053], [-14.54, 3.503, 22.061], [-1.211, 3.495, 22.086], [-4.54, 3.495, 22.089], [-7.855, 3.502, 22.073], [-11.204, 5.753, 23.094], [-14.527, 5.724, 23.135], [-1.214, 5.722, 23.15], [-4.543, 5.727, 23.144], [-7.866, 5.73, 23.132], [-9.532, 2.806, 23.897], [-12.867, 2.799, 23.893], [-16.175, 2.788, 23.929], [-2.879, 2.795, 23.917], [-6.209, 2.789, 23.922]]}}, {"contact_face": "(010)", "contact_strains_percent": [-0.7, -3.7], "area_angstrom2": 98.1, "formula": "Al24As52In28Pd48Si39", "electron_barrier_eV": 0.76, "hole_barrier_eV": 0.6, "interface_energy_J_per_m2": 0.75, "k_mesh": [4, 2, 1], "largest_force_eV_per_angstrom": 0.086, "relaxation_settled": true, "thickest_mixed_layer_angstrom": 0.1, "contact_atoms": 87, "contact_atoms_over_3.6_angstrom_from_the_semiconductors": 55, "structure_from_the_learned_potential": {"lattice_angstrom": [[0.0, 5.901, 0.0], [-16.622, 0.0, 0.0], [-3.533, -2.087, 40.191]], "species": ["Si", "Pd", "Pd", "Pd", "Pd", "Pd", "Si", "Pd", "Si", "Si", "Si", "Si", "Pd", "Si", "Pd", "Pd", "Pd", "Pd", "In", "In", "In", "In", "As", "As", "As", "As", "As", "As", "As", "Al", "As", "Al", "Al", "Al", "As", "As", "As", "As", "In", "In", "In", "In", "Al", "Al", "Al", "Al", "As", "As", "As", "As", "As", "As", "As", "As", "In", "In", "In", "In", "Al", "As", "Al", "As", "Al", "As", "Al", "As", "As", "As", "As", "As", "In", "In", "In", "In", "Al", "As", "Al", "As", "Al", "As", "Al", "As", "As", "As", "As", "As", "In", "In", "In", "In", "Al", "As", "Al", "As", "Al", "As", "Al", "As", "As", "As", "As", "As", "In", "In", "In", "In", "Al", "As", "Al", "Al", "Al", "As", "As", "As", "As", "In", "As", "As", "Pd", "In", "As", "In", "In", "Si", "Pd", "Si", "Pd", "Pd", "Pd", "Pd", "Pd", "Si", "Si", "Si", "Pd", "Si", "Pd", "Pd", "Si", "Pd", "Pd", "Si", "Pd", "Pd", "Pd", "Pd", "Si", "Si", "Si", "Pd", "Pd", "Pd", "Si", "Si", "Si", "Si", "Si", "Si", "Pd", "Pd", "Pd", "Si", "Si", "Si", "Pd", "Pd", "Pd", "Pd", "Pd", "Pd", "Si", "Si", "Si", "Pd", "Pd", "Pd", "Si", "Si", "Si", "Si", "Si", "Si", "Pd", "Pd", "Pd", "Si", "Si", "Si", "Pd", "Pd", "Pd"], "cartesian_positions_angstrom": [[-14.276, 4.841, -16.604], [-6.698, 3.404, -16.566], [-3.935, 2.753, -16.584], [-12.318, 3.421, -16.504], [-9.522, 2.713, -16.466], [-15.071, 2.607, -16.53], [-3.044, 5.016, -16.509], [-1.215, 3.409, -16.518], [-8.541, 4.949, -16.422], [-5.836, 1.188, -16.456], [-0.347, 1.132, -16.438], [-11.369, 1.15, -16.256], [-4.101, 0.487, -14.971], [-12.87, 5.824, -14.96], [-6.74, 5.64, -14.869], [-15.289, 0.264, -14.896], [-9.515, 0.389, -14.838], [-1.461, 5.814, -14.824], [-2.187, 2.61, -13.953], [-6.217, 2.851, -13.817], [-10.277, 2.848, -13.768], [-14.494, 2.672, -13.77], [-16.539, 4.383, -13.472], [-4.108, 4.504, -13.399], [-8.354, 4.556, -13.27], [-12.427, 4.308, -13.248], [-2.045, 1.351, -11.55], [-10.402, 1.342, -11.52], [-6.219, 1.393, -11.536], [-0.009, 5.821, -11.435], [-14.551, 1.274, -11.49], [-4.134, 5.918, -11.373], [-12.461, 5.873, -11.297], [-8.3, 5.964, -11.284], [0.001, 4.542, -9.334], [-4.135, 4.568, -9.32], [-8.301, 4.556, -9.285], [-12.47, 4.521, -9.274], [-2.07, 2.94, -9.424], [-14.56, 2.922, -9.404], [-6.213, 2.973, -9.407], [-10.38, 2.95, -9.399], [-0.003, 5.902, -7.269], [-4.151, 5.916, -7.256], [-12.467, 5.916, -7.246], [-8.306, 5.92, -7.243], [-2.075, 1.361, -7.303], [-6.227, 1.367, -7.304], [-10.386, 1.359, -7.294], [-14.548, 1.35, -7.288], [-12.467, 4.554, -5.194], [-8.311, 4.554, -5.194], [-4.156, 4.554, -5.194], [0.0, 4.554, -5.194], [-14.545, 2.951, -5.194], [-10.389, 2.951, -5.194], [-6.233, 2.951, -5.194], [-2.078, 2.951, -5.194], [-12.467, 0.0, -3.117], [-14.545, 1.348, -3.117], [-8.311, 0.0, -3.117], [-10.389, 1.348, -3.117], [-4.156, 0.0, -3.117], [-6.233, 1.348, -3.117], [0.0, 0.0, -3.117], [-2.078, 1.348, -3.117], [-12.467, 4.554, -1.039], [-8.311, 4.554, -1.039], [-4.156, 4.554, -1.039], [0.0, 4.554, -1.039], [-14.545, 2.951, -1.039], [-10.389, 2.951, -1.039], [-6.233, 2.951, -1.039], [-2.078, 2.951, -1.039], [-12.467, 0.0, 1.039], [-14.545, 1.348, 1.039], [-8.311, 0.0, 1.039], [-10.389, 1.348, 1.039], [-4.156, 0.0, 1.039], [-6.233, 1.348, 1.039], [0.0, 0.0, 1.039], [-2.078, 1.348, 1.039], [-12.467, 4.554, 3.117], [-8.311, 4.554, 3.117], [-4.156, 4.554, 3.117], [0.0, 4.554, 3.117], [-14.545, 2.951, 3.117], [-10.389, 2.951, 3.117], [-6.233, 2.951, 3.117], [-2.078, 2.951, 3.117], [-12.467, 0.0, 5.194], [-14.545, 1.348, 5.194], [-8.311, 0.0, 5.194], [-10.389, 1.348, 5.194], [-4.156, 0.0, 5.194], [-6.233, 1.348, 5.194], [0.0, 0.0, 5.194], [-2.078, 1.348, 5.194], [-4.217, 4.435, 7.148], [-16.578, 4.55, 7.286], [-8.361, 4.563, 7.282], [-12.425, 4.604, 7.293], [-2.052, 2.975, 7.261], [-14.48, 2.982, 7.263], [-6.334, 2.913, 7.292], [-10.404, 2.906, 7.356], [-4.256, 5.807, 9.131], [-2.101, 1.109, 9.136], [-12.449, 5.968, 9.373], [-16.517, 5.888, 9.377], [-8.325, 5.877, 9.379], [-6.265, 1.322, 9.367], [-14.511, 1.462, 9.382], [-10.361, 1.424, 9.571], [-4.374, 4.287, 11.15], [-2.858, 2.058, 11.369], [-12.451, 4.774, 11.541], [-8.226, 4.716, 11.581], [-1.848, 4.537, 11.721], [-14.341, 2.924, 11.633], [-16.104, 5.122, 11.722], [-6.556, 2.627, 11.708], [-10.383, 3.186, 11.709], [-0.798, 3.021, 13.156], [-10.175, 0.926, 13.18], [-3.802, 5.106, 13.293], [-15.789, 1.265, 13.262], [-13.018, 0.63, 13.28], [-7.456, 0.58, 13.238], [-4.685, 1.409, 13.376], [-1.899, 0.751, 13.51], [-8.625, 1.963, 14.713], [-14.036, 1.995, 14.858], [-5.867, 5.872, 14.86], [-2.03, 4.288, 14.99], [-11.385, 5.825, 14.89], [-10.47, 3.52, 14.91], [-15.933, 3.508, 15.058], [-0.106, 5.819, 15.002], [-4.827, 3.684, 15.061], [-7.704, 4.223, 14.943], [-3.033, 2.081, 15.039], [-13.213, 4.258, 15.081], [-13.074, 0.639, 16.731], [-1.985, 0.634, 16.712], [-7.6, 0.629, 16.615], [-12.121, 2.914, 16.661], [-1.034, 2.911, 16.738], [-6.676, 2.934, 16.605], [-15.823, 1.306, 16.806], [-4.824, 1.354, 16.655], [-10.331, 1.281, 16.688], [-14.885, 4.928, 16.713], [-3.828, 5.008, 16.743], [-9.409, 4.879, 16.567], [-14.037, 1.989, 18.502], [-2.993, 2.0, 18.454], [-8.548, 1.989, 18.393], [-13.124, 4.283, 18.488], [-2.045, 4.295, 18.482], [-7.623, 4.293, 18.42], [-11.306, 5.853, 18.463], [-0.204, 5.84, 18.504], [-5.808, 5.873, 18.399], [-10.374, 3.558, 18.427], [-15.884, 3.559, 18.502], [-4.837, 3.579, 18.419], [-13.09, 0.611, 20.281], [-2.017, 0.612, 20.228], [-7.568, 0.633, 20.165], [-12.163, 2.914, 20.254], [-1.058, 2.875, 20.213], [-6.635, 2.917, 20.167], [-15.85, 1.317, 20.251], [-4.802, 1.342, 20.158], [-10.334, 1.335, 20.222], [-14.905, 4.935, 20.267], [-3.868, 4.962, 20.184], [-9.396, 4.952, 20.189], [-14.09, 1.976, 22.08], [-3.047, 1.937, 22.001], [-8.522, 2.008, 21.966], [-13.149, 4.251, 22.034], [-2.074, 4.238, 21.9], [-7.597, 4.296, 21.914], [-11.325, 5.865, 22.029], [-0.217, 5.834, 22.042], [-5.772, 5.893, 21.971], [-10.366, 3.591, 21.951], [-15.912, 3.57, 21.981], [-4.836, 3.584, 21.916]]}, "structure_relaxed_in_r2scan": {"lattice_angstrom": [[0.0, 5.901, 0.0], [-16.622, 0.0, 0.0], [-3.54, -2.082, 40.191]], "species": ["Si", "Pd", "Pd", "Pd", "Pd", "Pd", "Si", "Pd", "Si", "Si", "Si", "Si", "Pd", "Si", "Pd", "Pd", "Pd", "Pd", "In", "In", "In", "In", "As", "As", "As", "As", "As", "As", "As", "Al", "As", "Al", "Al", "Al", "As", "As", "As", "As", "In", "In", "In", "In", "Al", "Al", "Al", "Al", "As", "As", "As", "As", "As", "As", "As", "As", "In", "In", "In", "In", "Al", "As", "Al", "As", "Al", "As", "Al", "As", "As", "As", "As", "As", "In", "In", "In", "In", "Al", "As", "Al", "As", "Al", "As", "Al", "As", "As", "As", "As", "As", "In", "In", "In", "In", "Al", "As", "Al", "As", "Al", "As", "Al", "As", "As", "As", "As", "As", "In", "In", "In", "In", "Al", "As", "Al", "Al", "Al", "As", "As", "As", "As", "In", "As", "As", "Pd", "In", "As", "In", "In", "Si", "Pd", "Si", "Pd", "Pd", "Pd", "Pd", "Pd", "Si", "Si", "Si", "Pd", "Si", "Pd", "Pd", "Si", "Pd", "Pd", "Si", "Pd", "Pd", "Pd", "Pd", "Si", "Si", "Si", "Pd", "Pd", "Pd", "Si", "Si", "Si", "Si", "Si", "Si", "Pd", "Pd", "Pd", "Si", "Si", "Si", "Pd", "Pd", "Pd", "Pd", "Pd", "Pd", "Si", "Si", "Si", "Pd", "Pd", "Pd", "Si", "Si", "Si", "Si", "Si", "Si", "Pd", "Pd", "Pd", "Si", "Si", "Si", "Pd", "Pd", "Pd"], "cartesian_positions_angstrom": [[-14.342, 4.836, -16.58], [-6.704, 3.408, -16.538], [-3.945, 2.736, -16.583], [-12.329, 3.415, -16.448], [-9.52, 2.699, -16.486], [-15.087, 2.603, -16.552], [-3.069, 4.976, -16.537], [-1.214, 3.417, -16.496], [-8.553, 4.921, -16.446], [-5.852, 1.206, -16.449], [-0.361, 1.159, -16.38], [-11.358, 1.17, -16.247], [-4.107, 0.475, -14.995], [-12.858, 5.793, -15.011], [-6.743, 5.629, -14.871], [-15.289, 0.284, -14.852], [-9.494, 0.389, -14.865], [-1.473, 5.748, -14.832], [-2.2, 2.579, -13.98], [-6.258, 2.821, -13.808], [-10.226, 2.854, -13.787], [-14.534, 2.711, -13.784], [-16.567, 4.379, -13.437], [-4.134, 4.488, -13.405], [-8.358, 4.61, -13.262], [-12.413, 4.281, -13.285], [-2.052, 1.364, -11.543], [-10.386, 1.354, -11.516], [-6.196, 1.408, -11.507], [-0.016, 5.822, -11.429], [-14.54, 1.26, -11.512], [-4.121, 5.902, -11.384], [-12.444, 5.866, -11.34], [-8.28, 5.974, -11.259], [0.0, 4.535, -9.327], [-4.132, 4.575, -9.312], [-8.296, 4.555, -9.268], [-12.471, 4.52, -9.299], [-2.075, 2.941, -9.428], [-14.558, 2.918, -9.431], [-6.2, 2.983, -9.395], [-10.378, 2.957, -9.404], [0.002, 5.901, -7.268], [-4.144, 5.92, -7.252], [-12.468, 5.91, -7.257], [-8.304, 5.925, -7.235], [-2.069, 1.367, -7.301], [-6.225, 1.372, -7.298], [-10.388, 1.362, -7.297], [-14.545, 1.358, -7.299], [-12.467, 4.554, -5.194], [-8.311, 4.554, -5.194], [-4.156, 4.554, -5.194], [0.0, 4.554, -5.194], [-14.545, 2.951, -5.194], [-10.389, 2.951, -5.194], [-6.233, 2.951, -5.194], [-2.078, 2.951, -5.194], [-12.467, 0.0, -3.117], [-14.545, 1.348, -3.117], [-8.311, 0.0, -3.117], [-10.389, 1.348, -3.117], [-4.156, 0.0, -3.117], [-6.233, 1.348, -3.117], [0.0, 0.0, -3.117], [-2.078, 1.348, -3.117], [-12.467, 4.554, -1.039], [-8.311, 4.554, -1.039], [-4.156, 4.554, -1.039], [0.0, 4.554, -1.039], [-14.545, 2.951, -1.039], [-10.389, 2.951, -1.039], [-6.233, 2.951, -1.039], [-2.078, 2.951, -1.039], [-12.467, 0.0, 1.039], [-14.545, 1.348, 1.039], [-8.311, 0.0, 1.039], [-10.389, 1.348, 1.039], [-4.156, 0.0, 1.039], [-6.233, 1.348, 1.039], [0.0, 0.0, 1.039], [-2.078, 1.348, 1.039], [-12.467, 4.554, 3.117], [-8.311, 4.554, 3.117], [-4.156, 4.554, 3.117], [0.0, 4.554, 3.117], [-14.545, 2.951, 3.117], [-10.389, 2.951, 3.117], [-6.233, 2.951, 3.117], [-2.078, 2.951, 3.117], [-12.467, 0.0, 5.194], [-14.545, 1.348, 5.194], [-8.311, 0.0, 5.194], [-10.389, 1.348, 5.194], [-4.156, 0.0, 5.194], [-6.233, 1.348, 5.194], [0.0, 0.0, 5.194], [-2.078, 1.348, 5.194], [-4.222, 4.426, 7.156], [-16.594, 4.546, 7.293], [-8.36, 4.562, 7.286], [-12.432, 4.59, 7.281], [-2.06, 2.957, 7.274], [-14.495, 2.985, 7.253], [-6.338, 2.9, 7.301], [-10.401, 2.912, 7.344], [-4.286, 5.789, 9.15], [-2.12, 1.077, 9.157], [-12.452, 5.955, 9.356], [-16.511, 5.874, 9.394], [-8.358, 5.892, 9.388], [-6.28, 1.328, 9.394], [-14.516, 1.45, 9.352], [-10.39, 1.441, 9.548], [-4.388, 4.272, 11.166], [-2.843, 2.095, 11.381], [-12.469, 4.765, 11.518], [-8.336, 4.729, 11.587], [-1.84, 4.589, 11.696], [-14.275, 2.844, 11.636], [-16.059, 5.05, 11.725], [-6.596, 2.687, 11.75], [-10.452, 3.109, 11.774], [-0.761, 3.04, 13.108], [-10.096, 0.843, 13.212], [-3.83, 5.169, 13.277], [-15.763, 1.247, 13.265], [-12.971, 0.607, 13.289], [-7.382, 0.553, 13.167], [-4.672, 1.474, 13.423], [-1.885, 0.791, 13.499], [-8.509, 1.972, 14.659], [-13.998, 2.021, 14.821], [-5.867, 5.89, 14.873], [-2.022, 4.301, 14.949], [-11.355, 5.798, 14.921], [-10.431, 3.463, 14.87], [-15.918, 3.533, 14.992], [-0.112, 5.822, 15.006], [-4.813, 3.724, 15.064], [-7.674, 4.237, 14.88], [-3.001, 2.114, 15.063], [-13.197, 4.268, 15.048], [-13.07, 0.659, 16.706], [-1.964, 0.651, 16.707], [-7.602, 0.657, 16.59], [-12.111, 2.919, 16.632], [-1.013, 2.949, 16.727], [-6.663, 2.943, 16.57], [-15.82, 1.304, 16.772], [-4.807, 1.352, 16.634], [-10.335, 1.248, 16.731], [-14.876, 4.923, 16.689], [-3.784, 5.015, 16.752], [-9.369, 4.863, 16.514], [-14.074, 1.975, 18.494], [-3.023, 1.986, 18.456], [-8.545, 1.992, 18.39], [-13.138, 4.265, 18.463], [-2.045, 4.29, 18.51], [-7.618, 4.292, 18.397], [-11.339, 5.852, 18.473], [-0.211, 5.87, 18.503], [-5.818, 5.904, 18.404], [-10.379, 3.583, 18.387], [-15.897, 3.576, 18.498], [-4.84, 3.6, 18.396], [-13.088, 0.621, 20.267], [-2.014, 0.641, 20.242], [-7.565, 0.658, 20.181], [-12.15, 2.927, 20.245], [-1.016, 2.896, 20.232], [-6.615, 2.945, 20.167], [-15.842, 1.309, 20.282], [-4.797, 1.352, 20.182], [-10.325, 1.341, 20.193], [-14.907, 4.914, 20.289], [-3.874, 4.954, 20.191], [-9.383, 4.936, 20.182], [-14.119, 1.966, 22.077], [-3.082, 1.96, 22.009], [-8.556, 2.005, 21.982], [-13.149, 4.233, 22.026], [-2.08, 4.234, 21.882], [-7.615, 4.288, 21.902], [-11.33, 5.878, 22.022], [-0.228, 5.845, 22.074], [-5.786, 5.904, 21.99], [-10.38, 3.609, 21.975], [-15.919, 3.586, 22.051], [-4.852, 3.62, 21.964]]}}], "notes_on_the_results": {"notes": ["the search could add or remove atoms at the chemical potentials given, as if from a reservoir, and the interface energy includes what that gained; had the two crystals been their only source, with pure elements left over or the alloy's proportions shifted, the same cells would give 1.07 J/m², or less if those elements reacted in turn"]}, "run_times": ["structure search with the learned potential PET-MAD, 5 runs (131 to 214 atoms): 677 to 1,600 s each on 16 vCPUs (AMD EPYC).", "r²SCAN relaxation in our DFT code, 3 runs (131 to 194 atoms): 141 to 494 s each on 16 vCPUs (AMD EPYC, Intel Xeon).", "r²SCAN single point in our DFT code (194 atoms): 255 s on 60 vCPUs (AMD EPYC).", "r²SCAN single point in our DFT code (131 atoms): 110 s on 16 vCPUs (AMD EPYC).", "r²SCAN relaxation in our DFT code (214 atoms): 572 s on 60 vCPUs (Intel Xeon).", "r²SCAN single point in our DFT code, 2 runs (191 to 214 atoms): 154 to 210 s each on 60 vCPUs (AMD EPYC, Intel Xeon)."]}